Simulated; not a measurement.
{"conductor": "TiB2 (AlB2 type)", "boundary": "(10-11)[1-210] symmetric tilt boundary", "disorientation_deg": 78, "series": ["The resistance of grain boundaries in TiB2 (AlB2 type): symmetric tilt about [1-210]", "The resistance of grain boundaries in TiB2 (AlB2 type): twins by 180° about the boundary's normal", "The resistance of the (10-11)[1-210] symmetric tilt boundary in AlB2 type conductors"], "method": "Landauer transmission at zero bias between two semi-infinite perfect crystals, from plane-wave PAW DFT in our DFT code, in r²SCAN, PBEsol and LAK (the meta-GGA of Lebeda, Aschebrock and Kümmel), all on one structure. The junction's potential comes from a slab of 99 atoms, with about 25 Å or more of each crystal, k-points that span 57 Å or more, Fermi–Dirac occupations at 300 K and no search for lower electronic states. Each crystal's potential comes from a bulk run of its own. The plane waves fade out smoothly around 360 eV in r²SCAN, 330 eV in PBEsol and 570 eV in LAK. The conductance per area, G, is averaged over the electrons' energies at 300 K, with the atoms at rest, and is summed over 2,666 inequivalent k-points in r²SCAN, which the program refined. With G₁ and G₂ the perfect crystals' ballistic conductances, the specific resistance is 1/G − (1/G₁ + 1/G₂)/2, a formula that takes the arriving electrons' directions to be randomised. 1 fΩ m² is 10⁻¹⁵ Ω m². In r²SCAN, PBEsol and LAK we left out the program's second self-consistent run, at 300 K and on refined k-points.", "structure_found_by": "The clean boundary is flat, ordered and at 0 K. 684 trials on interatomic potentials, ranked by the learned potential PET-MAD, proposed its forms, at the crystal's own composition. r²SCAN relaxed the best in a periodic bicrystal, whose boundaries are about 14 Å apart, and this is the lowest that ended soundly, or the simplest that ties with it. It was then set between two perfect crystals at r²SCAN's lattice, which were held at the offset of that bicrystal's grains, and r²SCAN relaxed the 19 Å between them again, in a slab with about 7 Å or more of each.", "tests": "On 15 ordered grain boundaries in 11 conductors, 25 Å of each crystal in the slab changed the resistance by at most 0.5%. Relaxing a region about 10 Å thicker around each of those boundaries changed its resistance by at most 2%. As a second code, SIESTA with TBtrans repeated 200 of our smaller ordered boundaries in PBEsol, on the same structures and by the same formula. Of those, 95 had a guest, and 183 were drawn at random. It gave no result on 2 more. Our DFT code's whole resistance differed from SIESTA's by a median 1.3%, and by at most 20%.", "lab_check": "We found no usable measurement of the resistance of a boundary or fault in such a compound. On elemental metals' clean boundaries this method missed its lab check, as in earlier studies, since real polycrystals resisted up to several times as much.", "results": {"r²SCAN": {"specific_resistance_fOhm_m2": 1.87, "conductance_per_fOhm_m2": 0.2046, "perfect_crystal's_ballistic_conductance_per_fOhm_m2": 0.332, "percent_of_channels_reflected": 38.3, "program's_estimate_of_the_k_sum's_error_in_the_conductance_percent": 0.6}, "PBEsol": {"specific_resistance_fOhm_m2": 1.81, "conductance_per_fOhm_m2": 0.2055, "perfect_crystal's_ballistic_conductance_per_fOhm_m2": 0.327, "percent_of_channels_reflected": 37.1, "program's_estimate_of_the_k_sum's_error_in_the_conductance_percent": 0.6}, "LAK": {"specific_resistance_fOhm_m2": 1.85, "conductance_per_fOhm_m2": 0.2099, "perfect_crystal's_ballistic_conductance_per_fOhm_m2": 0.343, "percent_of_channels_reflected": 38.7, "program's_estimate_of_the_k_sum's_error_in_the_conductance_percent": 0.6}}, "range_across_methods_as_percent_of_their_mean": 3.6, "resistivity_that_one_such_boundary_across_a_line_every_10_nm_would_add_uOhm_cm": {"r²SCAN": 18.7, "PBEsol": 18.1, "LAK": 18.5}, "copper_calculated_likewise": {"boundary": "Σ5 (210)[001] symmetric tilt boundary", "specific_resistance_fOhm_m2": {"r²SCAN": 0.142, "PBEsol": 0.14, "LAK": 0.146}, "this_boundary's_over_that": {"r²SCAN": 13, "PBEsol": 13, "LAK": 13}}, "the_boundary": {"about": "In r²SCAN, for the clean boundary in the periodic bicrystal. A bond joins unlike atoms within 2.97 Å. An atom is disturbed if its neighbours lie, as a root mean square, over a tenth of the shortest bond from their places in either grain.", "lattice_constants_A": [3.025, 3.025, 3.222], "energy_J_m2": 2.985, "excess_volume_A3_per_A2": 0.23, "repeat's_area_A2": 12.6, "the_boundary's_plane_is": "no mirror or glide plane", "disturbed_atoms_per_nm2": 47.8, "net_bonds_missing_per_nm2": 15.9, "shortest_distances_A": {"bicrystal": {"B–B": 1.73, "B–Ti": 2.3, "Ti–Ti": 2.71}, "bulk": {"B–B": 1.75, "B–Ti": 2.38, "Ti–Ti": 3.02}}}, "its_electrons": {"method": "r²SCAN", "percent_reflected_at_0.15_eV_below_the_Fermi_level_at_it_and_0.15_eV_above": [37, 38, 39], "least_and_most_Bader_charge_e": {"between_the_crystals": {"B": [-0.82, -0.6], "Ti": [1.46, 1.54]}, "in_the_lower_crystal": {"Ti": 1.54, "B": -0.77}}}, "structure": {"repeat_in_the_plane_A": [[3.0248, 0.0, 0.0], [-1.5124, 4.1526, 0.0]], "lower_crystal": {"fills_the_heights_below_A": 5.873, "vectors_A": [[-3.0248, 0.0, 0.0], [-1.5124, -4.1526, 0.0], [1.5124, 1.6524, 2.0326]], "atoms_A": [["Ti", 1.512, 1.87, 4.857], ["B", 0.0, 1.17, 6.551], ["B", 1.512, 1.721, 7.229]]}, "atoms_between_A": [["B", 0.0, 1.169, 6.553], ["Ti", 0.0, 3.52, 6.89], ["B", 1.512, 1.72, 7.228], ["B", 1.512, 2.82, 8.583], ["Ti", 0.0, 1.018, 8.927], ["B", 0.0, 3.37, 9.26], ["B", 1.512, 0.316, 10.62], ["Ti", 1.512, 2.666, 10.955], ["B", 0.0, 0.872, 11.311], ["B", 0.0, 1.954, 12.698], ["Ti", 1.512, 0.125, 12.946], ["B", 1.512, 2.532, 13.303], ["B", 1.512, 3.659, 14.786], ["Ti", 1.512, 1.417, 15.324], ["B", 0.0, 3.278, 15.589], ["B", 0.0, 2.123, 16.93], ["Ti", 1.512, 3.918, 17.252], ["B", 1.512, 1.582, 17.619], ["B", 1.512, 0.476, 18.97], ["Ti", 0.0, 2.282, 19.31], ["B", 1.512, 4.079, 19.648], ["B", 1.512, 2.98, 21.004], ["Ti", 1.512, 0.627, 21.34], ["B", 0.0, 2.43, 21.681], ["B", 0.0, 1.328, 23.037], ["Ti", 1.512, 3.128, 23.376], ["B", 1.512, 0.777, 23.711]], "upper_crystal": {"fills_the_heights_above_A": 24.391, "vectors_A": [[3.0248, 0.0, 0.0], [1.5124, 4.1526, 0.0], [-1.5124, -1.6524, 2.0326]], "atoms_A": [["Ti", 0.0, 2.283, 19.31], ["B", 1.512, 2.982, 21.004], ["B", 0.0, 2.431, 21.681]]}}, "run_times": ["r²SCAN relaxation between two leads, in our DFT code (45 atoms): 40 s on 16 vCPUs (Intel Xeon).", "r²SCAN transmission in our DFT code (99 atoms): 1,409 s on 16 vCPUs (Intel Xeon 6975P-C).", "PBEsol transmission in our DFT code (99 atoms): 677 s on 16 vCPUs (AMD EPYC).", "LAK transmission in our DFT code (99 atoms): 1,964 s on 16 vCPUs (Intel Xeon 6975P-C)."]}